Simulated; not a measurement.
{"formula": "K2PbVCl6", "space_group": "P-1", "property": "magnetic ground state among collinear orders", "method": {"name": "r²SCAN+U+rVV10 (U = 1 eV on V)", "program": "dft", "known_error": "On oxides and halides with a U in our tests, it told rightly whether a magnet has a net moment or is an antiferromagnet in 158 of 184, missed measured ordered moments by 0.3 μB on average, and gave an order to 10 of 11 that really have none. Its competing phases and elements may have used any of our builds. Put on one zero, their energies agreed within 0.13 meV per atom in nine of ten, but about one magnetic run in fifty ended in another state."}, "notes": ["The moments are spins alone, and a site's is that within a sphere whose radius is about 0.4 of its atom's shortest bond.", "The values with spin–orbit coupling rest on a further run, with no atom moved and the spins started along c. All the others leave it out.", "In our tests on five chlorides and bromides, the gap in r²SCAN with a U was up to 1.5 eV too narrow.", "With spin–orbit coupling a gap in r²SCAN+U+rVV10 is usually too narrow, so it needn't be nearer the real one than the gap without."], "caution": "Some of these results are doubtful; see the notes after them.", "values": {"magnetic_order": "antiferromagnetic", "kind_of_order_is_decided_in_this_method": false, "net_moment_μB_per_formula_unit": 0.0, "site_moments_μB": {"V": [2.49, -2.49]}, "with_spin_orbit": {"sizes_of_spin_moments_μB": {"V": 2.49}}, "without_it_on_the_same_k_points": {"sizes_of_spin_moments_μB": {"V": 2.49}}, "list_of_orders": [{"order": "the ground state's order (spins opposed in none of the V–V pairs at 7.16 Å, none at 7.23 Å, none at 7.28 Å and all at 7.33 Å)", "energy_meV_per_magnetic_atom": -0.5}, {"order": "spins opposed in none of the V–V pairs at 7.16 Å, all at 7.23 Å, all at 7.28 Å and none at 7.33 Å", "energy_meV_per_magnetic_atom": -0.3}, {"order": "spins opposed in none of the V–V pairs at 7.16 Å, all at 7.23 Å, all at 7.28 Å and all at 7.33 Å", "energy_meV_per_magnetic_atom": -0.3}, {"order": "spins opposed in all of the V–V pairs at 7.16 Å, all at 7.23 Å, none at 7.28 Å and none at 7.33 Å", "energy_meV_per_magnetic_atom": -0.3}, {"order": "parallel spins", "energy_meV_per_magnetic_atom": 0}]}, "structure": {"cell": {"a": 7.16, "b": 7.231, "c": 7.327, "alpha": 90.58, "beta": 118.34, "gamma": 119.2}, "sites": [["K", "2i", 0.4952, 0.2552, 0.7267], ["Pb", "1a", 0, 0, 0], ["V", "1g", 0, 0.5, 0.5], ["Cl", "2i", 0.0206, 0.8087, 0.3422], ["Cl", "2i", 0.0804, 0.7062, 0.8333], ["Cl", "2i", 0.4699, 0.6807, 0.6852]], "relaxed_in": "r²SCAN+U+rVV10 (U = 1 eV on V)", "starting_structure": "a calculated one from the Alexandria database"}, "ground_state": {"method": "r²SCAN+U+rVV10", "program": "dft", "energy_above_hull_meV_per_atom": 47}, "notes_on_the_results": {"notes": ["By their coarse meshes of k-points, the list's energies can be several meV off.", "The magnetic order is undecided, since the lowest states are too close to rank with confidence. One of them has a net moment of 3.0 μB per formula unit, and the values are for another. Spins are parallel out to 7.28 Å, and opposed in all of the V–V pairs at 7.33 Å and in all at 7.43 Å. The spins form alternating (001) layers, 6.1 Å apart. With its spins parallel, the net moment is 3.00 μB per formula unit, which counts the spin outside the spheres too. The spins lie 7.2 Å or more apart and hardly couple, so they would be paramagnetic at all but the lowest temperatures.", "This is the lowest state found from nine collinear starts. The list's distances and energies, per V, are from rougher runs with fewer k-points, on the structure relaxed from parallel spins. With the full k-points, and relaxed only where that promised a gain, this state lies 0.4 meV per V below parallel spins. Relaxing this order promised next to no gain, so its structure is the one to which the parallel start relaxed. The gap depends on the order: in r²SCAN+U+rVV10 and on the same k-points, another state, with a net moment of 3.0 μB per formula unit, has a gap that is 0.19 eV narrower. In the rougher runs, an opposed order at −0.3 meV per V has a gap in r²SCAN+U+rVV10 that is 0.24 eV wider than parallel spins'. The list leaves out further states, from −0.2 up."]}}